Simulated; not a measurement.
{"series": "Ions by the loss of F from SiF₄₋ₙBrₙ, in the gas", "what_changes": "the number of F ligands that Br replaces, n", "about": "These values are gathered from the members' own records, and the series may have further members that aren't given here. A pair of members is compared in the methods that have both. The methods disagree on it if two put it in opposite orders, each by more than any stated margin, and it's otherwise too close to tell if one is within that margin. Signs are counted likewise. A percentage is null where the mean size is within the margin. Agreement between methods doesn't show that they're right.", "quantities": [{"quantity": "the threshold at 0 K of dissociative attachment, with the electron on what is lost, in eV", "methods_and_checks": ["A threshold is the least energy that an electron has to bring for the parts at rest, with no barrier or resonance calculated, and a negative one means that the step gives out energy. Single points in PySCF, in a triple-zeta basis with diffuse functions (quadruple zeta for CCSD(T)), on ωB97X-D3(BJ) structures, with a shared spin–orbit shift and, unless the value is vertical, zero-point energy. A member may never have been made. Each ion has the lowest form that any start reached. Other isomers weren't searched for, and may lie lower. Thresholds of attachment aren't checked against measurements."], "members": [{"member": "e⁻ + SiF4 → SiF3 + F⁻", "ωB97M-V": 3.68, "PBE0-D3(BJ)": 3.52, "r²SCAN-D4": 3.56, "B2GP-PLYP-D3(BJ)": 3.59, "CCSD(T)": 3.75}, {"member": "e⁻ + SiF3Br → SiF2Br + F⁻", "ωB97M-V": 3.5, "PBE0-D3(BJ)": 3.32, "r²SCAN-D4": 3.36, "B2GP-PLYP-D3(BJ)": 3.4, "CCSD(T)": 3.55}, {"member": "e⁻ + SiF2Br2 → SiFBr2 + F⁻", "ωB97M-V": 3.3, "PBE0-D3(BJ)": 3.12, "r²SCAN-D4": 3.16, "B2GP-PLYP-D3(BJ)": 3.19, "CCSD(T)": 3.34}, {"member": "e⁻ + SiFBr3 → SiBr3 + F⁻", "ωB97M-V": 3.09, "PBE0-D3(BJ)": 2.9, "r²SCAN-D4": 2.93, "B2GP-PLYP-D3(BJ)": 2.96, "CCSD(T)": 3.11}], "agreement": {"margin": 0.05, "all methods": {"on_each_member's_sign": {"agree": 4, "disagree": 0}, "on_each_pair's_order": {"agree": 6, "disagree": 0}}, "PBE0-D3(BJ) against ωB97M-V": {"on_each_member's_sign": {"agree": 4, "disagree": 0}, "on_each_pair's_order": {"agree": 6, "disagree": 0}, "mean_difference": -0.177, "mean_absolute_difference_as_percent_of_the_mean_size": 5.2, "mean_absolute_difference_in_changes_between_members_as_percent_of_their_mean_size": 4.6}, "r²SCAN-D4 against ωB97M-V": {"on_each_member's_sign": {"agree": 4, "disagree": 0}, "on_each_pair's_order": {"agree": 6, "disagree": 0}, "mean_difference": -0.14, "mean_absolute_difference_as_percent_of_the_mean_size": 4.1, "mean_absolute_difference_in_changes_between_members_as_percent_of_their_mean_size": 6.1}, "B2GP-PLYP-D3(BJ) against ωB97M-V": {"on_each_member's_sign": {"agree": 4, "disagree": 0}, "on_each_pair's_order": {"agree": 6, "disagree": 0}, "mean_difference": -0.108, "mean_absolute_difference_as_percent_of_the_mean_size": 3.2, "mean_absolute_difference_in_changes_between_members_as_percent_of_their_mean_size": 6.6}, "CCSD(T) against ωB97M-V": {"on_each_member's_sign": {"agree": 4, "disagree": 0}, "on_each_pair's_order": {"agree": 6, "disagree": 0}, "mean_difference": 0.045, "mean_absolute_difference_as_percent_of_the_mean_size": 1.3, "mean_absolute_difference_in_changes_between_members_as_percent_of_their_mean_size": 8.1}}}, {"quantity": "the threshold at 0 K of dissociative ionisation, in eV", "methods_and_checks": ["A threshold is the least energy that an electron has to bring for the parts at rest, with no barrier or resonance calculated, and a negative one means that the step gives out energy. Single points in PySCF, in a triple-zeta basis with diffuse functions (quadruple zeta for CCSD(T)), on ωB97X-D3(BJ) structures, with a shared spin–orbit shift and, unless the value is vertical, zero-point energy. A member may never have been made. Each ion has the lowest form that any start reached. Other isomers weren't searched for, and may lie lower. The check that follows covers only the members that are marked as within it. On 16 measured thresholds of dissociative ionisation (of halomethanes, three hydrides and three carbonyls), ωB97M-V is off by a mean of 0.25 eV (2.1%), which passes the limit of 3% that was set beforehand, as do its trends."], "members": [{"member": "e⁻ + SiF4 → SiF3⁺ + F + 2 e⁻", "ωB97M-V": 16.02, "PBE0-D3(BJ)": 15.98, "r²SCAN-D4": 16.09, "B2GP-PLYP-D3(BJ)": 16.06, "CCSD(T)": 16.17}, {"member": "e⁻ + SiF3Br → SiF2Br⁺ + F + 2 e⁻", "ωB97M-V": 15.13, "PBE0-D3(BJ)": 15.04, "r²SCAN-D4": 15.17, "B2GP-PLYP-D3(BJ)": 15.12, "CCSD(T)": 15.25}, {"member": "e⁻ + SiF2Br2 → SiFBr2⁺ + F + 2 e⁻", "ωB97M-V": 14.47, "PBE0-D3(BJ)": 14.35, "r²SCAN-D4": 14.48, "B2GP-PLYP-D3(BJ)": 14.43, "CCSD(T)": 14.57}, {"member": "e⁻ + SiFBr3 → SiBr3⁺ + F + 2 e⁻", "ωB97M-V": 13.96, "PBE0-D3(BJ)": 13.8, "r²SCAN-D4": 13.93, "B2GP-PLYP-D3(BJ)": 13.88, "CCSD(T)": 14.03}], "agreement": {"margin": 0.05, "all methods": {"on_each_member's_sign": {"agree": 4, "disagree": 0}, "on_each_pair's_order": {"agree": 6, "disagree": 0}}, "PBE0-D3(BJ) against ωB97M-V": {"on_each_member's_sign": {"agree": 4, "disagree": 0}, "on_each_pair's_order": {"agree": 6, "disagree": 0}, "mean_difference": -0.103, "mean_absolute_difference_as_percent_of_the_mean_size": 0.7, "mean_absolute_difference_in_changes_between_members_as_percent_of_their_mean_size": 5.7}, "r²SCAN-D4 against ωB97M-V": {"on_each_member's_sign": {"agree": 4, "disagree": 0}, "on_each_pair's_order": {"agree": 6, "disagree": 0}, "mean_difference": 0.0225, "mean_absolute_difference_as_percent_of_the_mean_size": 0.3, "mean_absolute_difference_in_changes_between_members_as_percent_of_their_mean_size": 4.8}, "B2GP-PLYP-D3(BJ) against ωB97M-V": {"on_each_member's_sign": {"agree": 4, "disagree": 0}, "on_each_pair's_order": {"agree": 6, "disagree": 0}, "mean_difference": -0.0225, "mean_absolute_difference_as_percent_of_the_mean_size": 0.3, "mean_absolute_difference_in_changes_between_members_as_percent_of_their_mean_size": 5.7}, "CCSD(T) against ωB97M-V": {"on_each_member's_sign": {"agree": 4, "disagree": 0}, "on_each_pair's_order": {"agree": 6, "disagree": 0}, "mean_difference": 0.11, "mean_absolute_difference_as_percent_of_the_mean_size": 0.7, "mean_absolute_difference_in_changes_between_members_as_percent_of_their_mean_size": 3.8}}}, {"quantity": "the threshold at 0 K of dissociative attachment, with the electron on what remains, in eV", "methods_and_checks": ["A threshold is the least energy that an electron has to bring for the parts at rest, with no barrier or resonance calculated, and a negative one means that the step gives out energy. Single points in PySCF, in a triple-zeta basis with diffuse functions (quadruple zeta for CCSD(T)), on ωB97X-D3(BJ) structures, with a shared spin–orbit shift and, unless the value is vertical, zero-point energy. A member may never have been made. Each ion has the lowest form that any start reached. Other isomers weren't searched for, and may lie lower. Thresholds of attachment aren't checked against measurements."], "members": [{"member": "e⁻ + SiF4 → SiF3⁻ + F", "ωB97M-V": 4.47, "PBE0-D3(BJ)": 4.45, "r²SCAN-D4": 4.68, "B2GP-PLYP-D3(BJ)": 4.64, "CCSD(T)": 4.71}, {"member": "e⁻ + SiF3Br → SiF2Br⁻ + F", "ωB97M-V": 3.95, "PBE0-D3(BJ)": 3.91, "r²SCAN-D4": 4.12, "B2GP-PLYP-D3(BJ)": 4.07, "CCSD(T)": 4.14}, {"member": "e⁻ + SiF2Br2 → SiFBr2⁻ + F", "ωB97M-V": 3.56, "PBE0-D3(BJ)": 3.49, "r²SCAN-D4": 3.69, "B2GP-PLYP-D3(BJ)": 3.64, "CCSD(T)": 3.71}, {"member": "e⁻ + SiFBr3 → SiBr3⁻ + F", "ωB97M-V": 3.22, "PBE0-D3(BJ)": 3.13, "r²SCAN-D4": 3.32, "B2GP-PLYP-D3(BJ)": 3.27, "CCSD(T)": 3.33}], "agreement": {"margin": 0.05, "all methods": {"on_each_member's_sign": {"agree": 4, "disagree": 0}, "on_each_pair's_order": {"agree": 6, "disagree": 0}}, "PBE0-D3(BJ) against ωB97M-V": {"on_each_member's_sign": {"agree": 4, "disagree": 0}, "on_each_pair's_order": {"agree": 6, "disagree": 0}, "mean_difference": -0.055, "mean_absolute_difference_as_percent_of_the_mean_size": 1.4, "mean_absolute_difference_in_changes_between_members_as_percent_of_their_mean_size": 5.8}, "r²SCAN-D4 against ωB97M-V": {"on_each_member's_sign": {"agree": 4, "disagree": 0}, "on_each_pair's_order": {"agree": 6, "disagree": 0}, "mean_difference": 0.152, "mean_absolute_difference_as_percent_of_the_mean_size": 4.0, "mean_absolute_difference_in_changes_between_members_as_percent_of_their_mean_size": 8.9}, "B2GP-PLYP-D3(BJ) against ωB97M-V": {"on_each_member's_sign": {"agree": 4, "disagree": 0}, "on_each_pair's_order": {"agree": 6, "disagree": 0}, "mean_difference": 0.105, "mean_absolute_difference_as_percent_of_the_mean_size": 2.8, "mean_absolute_difference_in_changes_between_members_as_percent_of_their_mean_size": 9.7}, "CCSD(T) against ωB97M-V": {"on_each_member's_sign": {"agree": 4, "disagree": 0}, "on_each_pair's_order": {"agree": 6, "disagree": 0}, "mean_difference": 0.172, "mean_absolute_difference_as_percent_of_the_mean_size": 4.5, "mean_absolute_difference_in_changes_between_members_as_percent_of_their_mean_size": 10.4}}}]}